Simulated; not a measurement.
{"formula": "NaLiSr2Br6", "space_group": "R3", "property": "refractive index and optical absorption", "method": {"name": "r²SCAN+rVV10 by independent particles, moved to HSE06's gap, without excitons, local fields, phonons or spin–orbit coupling", "program": "dft", "known_error": "In our tests on 54 crystals with direct gaps over 1.2 eV, it missed the refractive index measured below the gap by 3% on average, while Abbe numbers were about a quarter too high, and absorption near the edge was often only half the measured."}, "notes": ["The onsets rest on HSE06's gap, which is too narrow in such halides, and leave out excitons, which lower a real edge and so take back part of that error. In our tests on five, that gap lay from 1.5 eV under the measured edge of absorption to 0.3 above it.", "The remaining notes are on the crystal's structure and ground state.", "The gap of a halide in r²SCAN+rVV10 is typically 25 to 35% too narrow, by our tests."], "caution": "Some of these results are doubtful; see the notes after them.", "values": {"refractive_index_at_long_wavelengths": 1.74, "electronic_permittivity": 3.02, "refractive_index_at_589_nm": 1.77, "refractive_index_at_589_nm_by_polarisation": {"across c": 1.77, "along c": 1.76}, "birefringence_at_long_wavelengths": 0.011, "birefringence_at_589_nm": 0.012, "abbe_number": 36, "onset_of_direct_absorption_at_1_per_μm_eV": 5.8, "onset_above_band_gap_eV": 0.07, "onset_of_direct_absorption_at_10_per_μm_eV": 6.56, "direct_absorption_at_589_nm_per_μm": 0, "efficiency_of_an_ideal_solar_cell_0.5_μm_thick_by_direct_absorption_percent": 0.0}, "structure": {"cell": {"a": 7.382, "c": 19.726}, "sites": [["Na", "3a", 0, 0, 0], ["Li", "3a", 0, 0, 0.4992], ["Sr", "3a", 0, 0, 0.2996], ["Sr", "3a", 0, 0, 0.8014], ["Br", "9b", 0.042, 0.3332, 0.571], ["Br", "9b", 0.0509, 0.6968, 0.0748]], "relaxed_in": "r²SCAN+rVV10", "starting_structure": "a calculated one from the Alexandria database"}, "ground_state": {"method": "r²SCAN+rVV10", "program": "dft", "energy_above_hull_meV_per_atom": 47, "magnetic_order": "none"}, "notes_on_the_results": {"notes": ["Every transition is moved up by 0.58 eV, which makes the least direct gap 5.74 eV, as in HSE06. That is also its band gap.", "The transition across r²SCAN+rVV10's least direct gap, at Γ, is allowed: its Kane energy 2|p|²/m is 2.90 eV, as a mean over polarisations (0.00 across c and 8.7 along c). Another strong transition lies only 0.08 eV higher, and isn't counted.", "The polarisations' onsets lie close together: their spread, from where one reaches 1 per μm to where all do, is 0.08 eV.", "Up to 13 eV, the mean ε₂, smoothed by 0.1 eV, has a peak of 5.7 at 7.9 eV.", "Spin–orbit coupling, which is left out, narrows the least direct gap by 0.16 eV, and may move the onsets by as much."]}, "run_times": {"this_property": ["HSE06 single point with band energies (10 atoms, 16 k-points, bands at 2 k-points): 20 s on 16 vCPUs (Intel Xeon).", "r²SCAN+rVV10 single point with independent-particle optics (10 atoms, 4×4×4 k-mesh, 102 bands, k·p interpolation between the k-points): 59 s on 4 vCPUs (Intel Xeon).", "r²SCAN+rVV10 single point with independent-particle optics (10 atoms, 4×4×4 k-mesh, 1 k-point for the optics, 40 empty bands): 23 s on 4 vCPUs (AMD EPYC).", "Together these used 11 vCPU-minutes."]}}